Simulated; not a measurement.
{"series": "One C atom in each repeat of the asymmetric 31° boundary (-5 -3 4)/(-3 2 1) of CuAl2 (θ phase)", "what_changes": "its site, of which the three lowest are chosen and the rest sampled", "about": "These values are gathered from the members' own records, and the series may have further members that aren't given here. A pair of members is compared in the methods that have both. The methods disagree on it if two put it in opposite orders, each by more than any stated margin, and it's otherwise too close to tell if one is within that margin. Signs are counted likewise. A percentage is null where the mean size is within the margin. Agreement between methods doesn't show that they're right.", "quantities": [{"quantity": "the added specific resistance at 300 K, in fΩ m²", "methods_and_checks": ["Plane-wave DFT, of one flat boundary in a small repeat, which r²SCAN relaxed from learned potentials' proposals. Clean, it has about 1.0 fΩ m² in r²SCAN. A resistance is from the Landauer transmission, and leaves out the perfect crystals' ballistic one. We found no usable measurement of what a known amount of an impurity adds to a boundary's resistance. On elemental metals' clean boundaries this method missed its lab check, as in earlier studies, since real polycrystals resisted up to several times as much. These energies haven't been compared with measurements."], "members": [{"member": "number 1 of a learned potential's 95 sites", "r²SCAN": 0.105, "PBEsol": 0.104, "LAK": 0.106}, {"member": "number 2 of a learned potential's 95 sites", "r²SCAN": 0.063, "PBEsol": 0.05, "LAK": 0.069}, {"member": "number 3 of a learned potential's 95 sites", "r²SCAN": 0.073, "PBEsol": 0.081, "LAK": 0.069}, {"member": "number 13 of a learned potential's 95 sites", "r²SCAN": 0.067, "PBEsol": 0.07, "LAK": 0.067}, {"member": "number 31 of a learned potential's 95 sites", "r²SCAN": 0.138, "PBEsol": 0.124, "LAK": 0.142}, {"member": "number 50 of a learned potential's 95 sites", "r²SCAN": 0.124, "PBEsol": 0.115, "LAK": 0.126}, {"member": "number 68 of a learned potential's 95 sites", "note": "The guest moved by 1.0 Å from the potential's site, and may now be at another of this series. ", "r²SCAN": 0.113, "PBEsol": 0.113, "LAK": 0.116}, {"member": "number 86 of a learned potential's 95 sites", "r²SCAN": 0.085, "PBEsol": 0.088, "LAK": 0.086}], "agreement": {"margin": 0.02, "all methods": {"on_each_member's_sign": {"agree": 8, "disagree": 0}, "on_each_pair's_order": {"agree": 15, "disagree": 0, "too_close_to_tell": 13}}, "PBEsol against r²SCAN": {"on_each_member's_sign": {"agree": 8, "disagree": 0}, "on_each_pair's_order": {"agree": 16, "disagree": 0, "too_close_to_tell": 12}, "mean_difference": -0.00288, "mean_absolute_difference_as_percent_of_the_mean_size": 6.6, "mean_absolute_difference_in_changes_between_members_as_percent_of_their_mean_size": 28.5}, "LAK against r²SCAN": {"on_each_member's_sign": {"agree": 8, "disagree": 0}, "on_each_pair's_order": {"agree": 17, "disagree": 0, "too_close_to_tell": 11}, "mean_difference": 0.00162, "mean_absolute_difference_as_percent_of_the_mean_size": 2.7, "mean_absolute_difference_in_changes_between_members_as_percent_of_their_mean_size": 10.2}}}, {"quantity": "the segregation energy from the bulk, in eV for each guest, which favours the boundary if negative", "methods_and_checks": ["Plane-wave DFT, of one flat boundary in a small repeat, which r²SCAN relaxed from learned potentials' proposals. Clean, it has about 1.0 fΩ m² in r²SCAN. A resistance is from the Landauer transmission, and leaves out the perfect crystals' ballistic one. We found no usable measurement of what a known amount of an impurity adds to a boundary's resistance. On elemental metals' clean boundaries this method missed its lab check, as in earlier studies, since real polycrystals resisted up to several times as much. These energies haven't been compared with measurements."], "members": [{"member": "number 1 of a learned potential's 95 sites", "r²SCAN": -0.83, "PBEsol": -0.75, "RPBE": -0.71}, {"member": "number 2 of a learned potential's 95 sites", "r²SCAN": -0.54, "PBEsol": -0.52, "RPBE": -0.41}, {"member": "number 3 of a learned potential's 95 sites", "r²SCAN": -0.39, "PBEsol": -0.47, "RPBE": -0.32}, {"member": "number 13 of a learned potential's 95 sites", "r²SCAN": 0.04, "PBEsol": -0.08, "RPBE": 0.07}, {"member": "number 31 of a learned potential's 95 sites", "r²SCAN": 0.19, "PBEsol": 0.19, "RPBE": 0.22}, {"member": "number 50 of a learned potential's 95 sites", "r²SCAN": 0.32, "PBEsol": 0.27, "RPBE": 0.33}, {"member": "number 68 of a learned potential's 95 sites", "note": "The guest moved by 1.0 Å from the potential's site, and may now be at another of this series. ", "r²SCAN": -0.16, "PBEsol": -0.15, "RPBE": -0.12}, {"member": "number 86 of a learned potential's 95 sites", "r²SCAN": 0.96, "PBEsol": 0.78, "RPBE": 0.86}], "agreement": {"margin": 0.1, "all methods": {"on_each_member's_sign": {"agree": 7, "disagree": 0, "too_close_to_tell": 1}, "on_each_pair's_order": {"agree": 25, "disagree": 0, "too_close_to_tell": 3}}, "PBEsol against r²SCAN": {"on_each_member's_sign": {"agree": 7, "disagree": 0, "too_close_to_tell": 1}, "on_each_pair's_order": {"agree": 25, "disagree": 0, "too_close_to_tell": 3}, "mean_difference": -0.04, "mean_absolute_difference_as_percent_of_the_mean_size": 15.7, "mean_absolute_difference_in_changes_between_members_as_percent_of_their_mean_size": 15.1}, "RPBE against r²SCAN": {"on_each_member's_sign": {"agree": 7, "disagree": 0, "too_close_to_tell": 1}, "on_each_pair's_order": {"agree": 27, "disagree": 0, "too_close_to_tell": 1}, "mean_difference": 0.0413, "mean_absolute_difference_as_percent_of_the_mean_size": 15.5, "mean_absolute_difference_in_changes_between_members_as_percent_of_their_mean_size": 12.2}}}]}